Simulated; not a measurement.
{"material": "amorphous SiO₂/largely crystalline HfO₂ with an oxide layer of 75% Nb and 25% Ac", "family": "dipole layers between amorphous silica and largely crystalline hafnia", "design": {"dopant": "Ac", "codopant": "Nb", "share": 75}, "added_cations_1e14_per_cm2": {"Ac": 1.81, "Nb": 5.44}, "method": "Learned potentials made this structure. NEP89 quenched the two films, and PET-MAD relaxed them, and then, with every mass set to 25 u, melted the middle of the stack at 5000 K, held it at 3200 K for 4.5 ps, cooled it to 1400 K in 9 ps and then to 100 K, and relaxed it. r²SCAN at 500 eV (PAW, Γ point, dipole correction) then relaxed it for up to 12 steps, towards 0.12 eV/Å. Atoms tagged 0 stayed where the potentials put them, and those tagged 2 moved as one body. The undoped stacks' and crystalline oxides' values were calculated beforehand in the DFT code, with the same PAW files. A threshold shift is the vacuum step of a blank, which is the same stack with a layer of HfO₂, less this stack's.", "check_against_measurements": "This method missed its check: for six elements, differences between mean shifts were 0.32 V off, where 0.25 was allowed and predicting no change gives 0.44. That supports a large change's direction, and not its size. The other quantities are unchecked. No measured shift was compared for Ac. No measured shift was compared for Nb.", "limits": "There is no silicon channel, gate metal or fixed charge, and the layer was put at the interface by hand. The potentials have no explicit long-range electrostatics. PET-MAD's energies favour large dipoles more than r²SCAN's do, so it probably exaggerates differences between layers. The slab's free faces can set its gap. The melt's height is fixed by an assumed volume for each oxide, which the added thickness mostly repeats.", "note": "This is one small glass. Its step scatters from glass to glass by 0.6 to 1.2 V, depending on the layer, so only the mean of many is a prediction. A state's shares are as the DFT code divides it among the atoms, and another division would give other shares.", "zero_of_the_shifts": "The blank only adds HfO₂ to HfO₂, which should shift nothing, yet its vacuum step lies 0.26 ± 0.05 V from that of the stack with no layer, for an unknown cause. So the zero of these shifts is unsure by about that much, and those from the blank were mostly more negative than the measured ones. This layer's mean shift is negative from the blank and positive from the stack with no layer, so the calculation doesn't show which way it moves a threshold.", "threshold_shift_of_all_cells_V": {"mean": -0.181, "standard_error": 0.074, "cells": 128, "mean_from_the_stack_with_no_layer": 0.084}, "r2SCAN": {"vacuum_step_hafnia_less_silica_eV": -1.843, "slab_gap_eV": 3.017, "highest_filled_state_shares": {"O": 0.95, "Si": 0.03, "Hf": 0.01, "Nb": 0.0, "Ac": 0.01}, "lowest_empty_state_shares": {"O": 0.32, "Si": 0.0, "Hf": 0.05, "Nb": 0.63, "Ac": 0.0}, "threshold_shift_V": 0.217, "largest_force_left_eV_per_angstrom": 0.057, "dopants": {"Ac": {"effective_coordination_number": 4.71, "oxygen_bond_angstrom": 2.488, "share_of_its_oxygens_on_Si": 0.36, "share_of_its_oxygens_on_Hf": 0.27}, "Nb": {"effective_coordination_number": 4.68, "oxygen_bond_angstrom": 1.915, "share_of_its_oxygens_on_Si": 0.2, "share_of_its_oxygens_on_Hf": 0.52}}, "Si_O_Si_bridges": 44, "oxygens_on_one_Si": 8, "O_O_bonds": 0}, "structure_from_the_learned_potentials": {"cell_angstrom": [10.5, 10.5, 30.0], "elements": "O Si O O O O O O O O O O O Si Si Si O O Si Si O O O O Si Si O Si Si O Si O Si O O O O Si O Si Si O O O Si O O O O O Si O O O O O O O Si O Si O Si O O Si Si Si Si O O O O Hf O O O Hf O O O Hf O O Hf O O Hf Hf O O Hf O O O O Hf O O O O Hf Hf O Hf O Hf Hf O Hf O O O Hf O O Hf O O Hf O O O Hf Hf O Hf O O O O Hf Hf O O Hf O O O O O Hf O O Nb Ac O O Nb O O Ac O O O Nb O Nb O O O O O O O O Nb O Nb O", "tags": "10011000111011110011001000001110011011000111110101101001111000011100110012112122211122112221111112212122222121121222112122112111221221122111222111111111111111111111111111", "positions_angstrom": [[8.131, 8.965, 12.073], [8.002, 7.991, 6.141], [7.133, 3.147, 7.512], [7.911, 6.604, 9.638], [2.164, 6.066, 11.156], [8.863, 3.274, 5.604], [6.727, 7.056, 5.754], [1.797, 2.548, 8.591], [10.46, 7.566, 11.753], [8.044, 0.537, 14.497], [1.926, 4.411, 18.947], [3.029, 1.208, 6.677], [0.058, 10.226, 11.756], [6.903, 9.998, 11.665], [5.883, 3.267, 13.52], [1.867, 9.099, 14.197], [7.755, 9.486, 5.479], [6.931, 1.698, 5.255], [5.263, 3.65, 10.56], [4.178, 9.043, 12.313], [6.109, 5.636, 7.887], [7.339, 0.576, 7.615], [0.854, 4.334, 9.817], [2.779, 5.827, 8.492], [5.842, 5.8, 6.3], [6.678, 1.872, 8.382], [9.803, 2.257, 8.06], [6.895, 0.259, 6.056], [4.944, 9.108, 9.542], [1.805, 7.447, 13.618], [1.123, 6.597, 12.29], [10.271, 7.116, 8.272], [10.006, 3.238, 6.741], [2.919, 9.674, 13.079], [5.131, 3.067, 12.086], [5.298, 10.439, 6.059], [5.928, 5.147, 10.475], [8.208, 1.543, 13.292], [10.113, 4.796, 7.187], [2.876, 5.554, 6.893], [8.895, 7.682, 8.93], [6.388, 2.631, 9.859], [3.118, 5.064, 14.309], [6.29, 9.893, 10.127], [9.654, 8.948, 11.437], [7.444, 2.951, 13.529], [8.03, 8.326, 7.725], [3.673, 3.986, 10.148], [1.516, 6.285, 6.308], [5.61, 9.743, 12.625], [0.354, 1.314, 12.013], [4.183, 9.732, 8.224], [7.541, 0.952, 11.904], [0.881, 2.665, 6.092], [4.234, 6.1, 6.169], [9.354, 8.901, 9.855], [4.402, 7.47, 12.73], [3.85, 9.144, 10.735], [2.381, 5.001, 9.881], [3.01, 3.944, 6.699], [10.464, 6.344, 6.848], [6.355, 4.455, 5.484], [4.367, 0.51, 7.262], [0.523, 5.406, 13.235], [10.49, 1.948, 10.555], [6.34, 6.244, 9.359], [2.219, 2.569, 7.011], [7.271, 3.165, 5.899], [0.386, 2.807, 9.297], [5.411, 7.572, 9.377], [9.401, 7.14, 5.842], [5.075, 1.674, 8.165], [5.948, 6.883, 19.379], [9.146, 10.098, 24.317], [7.355, 9.943, 20.908], [0.434, 9.281, 17.407], [5.646, 8.634, 22.924], [0.341, 3.154, 19.485], [2.146, 0.857, 22.737], [2.147, 3.382, 22.926], [7.397, 0.891, 24.693], [0.314, 8.506, 19.22], [3.86, 1.968, 21.014], [7.311, 1.967, 20.776], [7.396, 7.515, 23.214], [3.895, 6.142, 24.685], [5.35, 6.809, 15.559], [3.775, 3.122, 19.188], [2.147, 10.099, 24.318], [3.898, 8.95, 24.745], [9.144, 0.851, 22.734], [5.58, 0.601, 20.528], [3.814, 7.145, 21.036], [0.438, 7.224, 21.083], [4.989, 1.461, 18.734], [7.268, 8.02, 17.472], [3.984, 8.358, 19.465], [3.897, 0.892, 24.689], [2.147, 8.632, 22.926], [9.171, 7.251, 19.15], [5.647, 6.108, 22.732], [1.997, 0.137, 17.064], [3.896, 2.267, 23.218], [9.146, 3.377, 22.929], [5.647, 4.851, 24.314], [7.393, 3.701, 24.744], [3.895, 7.518, 23.215], [7.588, 3.373, 18.979], [7.395, 8.949, 24.74], [5.601, 5.446, 20.744], [0.376, 1.948, 21.107], [0.398, 3.698, 24.744], [7.498, 4.751, 20.772], [5.647, 10.1, 24.317], [9.148, 8.628, 22.926], [0.394, 6.14, 24.694], [9.066, 0.636, 20.573], [3.924, 9.908, 20.939], [9.15, 6.101, 22.733], [2.013, 5.786, 20.697], [2.141, 6.106, 22.735], [3.897, 3.701, 24.743], [1.87, 6.945, 18.978], [2.198, 0.509, 20.638], [0.396, 7.512, 23.219], [3.877, 4.378, 17.372], [9.201, 5.84, 20.61], [5.709, 9.392, 19.197], [0.397, 8.948, 24.745], [7.396, 6.142, 24.685], [9.333, 4.461, 18.995], [2.146, 4.85, 24.317], [7.395, 2.264, 23.219], [6.002, 10.406, 16.337], [1.174, 4.652, 16.286], [0.397, 2.263, 23.218], [5.646, 3.384, 22.923], [0.38, 4.611, 20.974], [7.028, 5.114, 17.565], [0.832, 1.328, 16.128], [5.649, 0.858, 22.736], [9.147, 4.849, 24.317], [0.394, 0.889, 24.689], [5.634, 3.883, 19.424], [5.489, 1.531, 16.587], [9.069, 9.525, 15.86], [5.863, 4.912, 13.644], [2.132, 6.95, 16.119], [4.544, 6.127, 14.039], [4.103, 6.998, 17.84], [3.71, 4.613, 20.715], [2.277, 2.608, 14.702], [2.42, 9.58, 18.987], [1.76, 1.725, 12.617], [1.992, 1.778, 19.024], [2.577, 5.701, 17.48], [9.805, 6.948, 15.502], [7.474, 8.478, 19.564], [5.104, 2.515, 14.737], [7.003, 2.407, 17.308], [0.392, 9.975, 20.618], [8.907, 9.689, 19.041], [3.51, 1.513, 16.614], [2.624, 9.484, 15.577], [9.254, 1.938, 19.041], [9.756, 1.926, 13.048], [0.778, 6.082, 15.065], [0.337, 9.485, 14.301], [6.086, 6.605, 17.351], [7.625, 7.363, 21.121]]}, "structure_after_r2SCAN": {"cell_angstrom": [10.5, 10.5, 30.0], "elements": "O Si O O O O O O O O O O O Si Si Si O O Si Si O O O O Si Si O Si Si O Si O Si O O O O Si O Si Si O O O Si O O O O O Si O O O O O O O Si O Si O Si O O Si Si Si Si O O O O Hf O O O Hf O O O Hf O O Hf O O Hf Hf O O Hf O O O O Hf O O O O Hf Hf O Hf O Hf Hf O Hf O O O Hf O O Hf O O Hf O O O Hf Hf O Hf O O O O Hf Hf O O Hf O O O O O Hf O O Nb Ac O O Nb O O Ac O O O Nb O Nb O O O O O O O O Nb O Nb O", "tags": "10011000111011110011001000001110011011000111110101101001111000011100110012112122211122112221111112212122222121121222112122112111221221122111222111111111111111111111111111", "positions_angstrom": [[8.057, 8.913, 12.059], [8.002, 7.991, 6.141], [7.133, 3.147, 7.512], [7.911, 6.6, 9.636], [2.129, 6.039, 11.142], [8.863, 3.274, 5.604], [6.727, 7.056, 5.754], [1.797, 2.548, 8.591], [10.397, 7.522, 11.729], [7.984, 0.518, 14.512], [1.721, 4.218, 18.902], [3.029, 1.208, 6.677], [-0.012, 10.188, 11.773], [6.833, 9.966, 11.684], [5.837, 3.205, 13.518], [1.745, 8.965, 14.175], [7.755, 9.486, 5.479], [6.931, 1.698, 5.255], [5.266, 3.633, 10.548], [4.101, 8.975, 12.298], [6.109, 5.636, 7.887], [7.339, 0.576, 7.615], [0.843, 4.316, 9.813], [2.779, 5.827, 8.492], [5.842, 5.8, 6.3], [6.678, 1.872, 8.382], [9.803, 2.257, 8.06], [6.895, 0.259, 6.056], [4.914, 9.089, 9.546], [1.714, 7.313, 13.611], [1.044, 6.524, 12.252], [10.271, 7.116, 8.272], [10.006, 3.238, 6.741], [2.808, 9.536, 13.061], [5.13, 3.03, 12.063], [5.298, 10.439, 6.059], [5.932, 5.13, 10.468], [8.171, 1.512, 13.305], [10.113, 4.796, 7.187], [2.876, 5.554, 6.893], [8.895, 7.682, 8.93], [6.401, 2.616, 9.859], [3.032, 4.99, 14.311], [6.24, 9.885, 10.141], [9.592, 8.913, 11.444], [7.404, 2.921, 13.553], [8.03, 8.326, 7.725], [3.671, 3.977, 10.148], [1.516, 6.285, 6.308], [5.526, 9.695, 12.631], [0.311, 1.27, 12.005], [4.183, 9.732, 8.224], [7.478, 0.912, 11.933], [0.881, 2.665, 6.092], [4.234, 6.1, 6.169], [9.327, 8.907, 9.855], [4.348, 7.398, 12.689], [3.798, 9.11, 10.718], [2.375, 4.983, 9.869], [3.01, 3.944, 6.699], [10.464, 6.344, 6.848], [6.355, 4.455, 5.484], [4.367, 0.51, 7.262], [0.411, 5.316, 13.148], [10.488, 1.908, 10.539], [6.34, 6.239, 9.36], [2.219, 2.569, 7.011], [7.271, 3.165, 5.899], [0.382, 2.788, 9.297], [5.4, 7.558, 9.386], [9.401, 7.14, 5.842], [5.075, 1.674, 8.165], [5.736, 6.726, 19.36], [8.935, 9.896, 24.274], [7.153, 9.76, 20.879], [0.225, 9.148, 17.368], [5.434, 8.433, 22.881], [0.139, 2.975, 19.442], [1.935, 0.656, 22.694], [1.935, 3.181, 22.883], [7.185, 0.69, 24.65], [0.116, 8.342, 19.157], [3.651, 1.776, 20.973], [7.103, 1.787, 20.78], [7.184, 7.314, 23.171], [3.683, 5.941, 24.642], [5.199, 6.755, 15.544], [3.588, 2.935, 19.123], [1.935, 9.898, 24.276], [3.686, 8.748, 24.702], [8.933, 0.65, 22.691], [5.381, 0.422, 20.487], [3.596, 6.951, 20.993], [0.232, 7.038, 21.044], [4.843, 1.298, 18.718], [7.069, 7.862, 17.478], [3.791, 8.183, 19.439], [3.685, 0.69, 24.646], [1.935, 8.431, 22.884], [8.969, 7.08, 19.109], [5.435, 5.907, 22.689], [1.808, -0.014, 17.028], [3.684, 2.066, 23.175], [8.934, 3.176, 22.886], [5.435, 4.65, 24.271], [7.182, 3.5, 24.701], [3.683, 7.317, 23.173], [7.388, 3.217, 18.938], [7.184, 8.748, 24.698], [5.382, 5.26, 20.696], [0.178, 1.762, 21.066], [0.186, 3.497, 24.701], [7.292, 4.587, 20.723], [5.436, 9.899, 24.274], [8.936, 8.427, 22.883], [0.182, 5.938, 24.651], [8.866, 0.455, 20.533], [3.725, 9.712, 20.913], [8.938, 5.9, 22.69], [1.803, 5.594, 20.642], [1.929, 5.905, 22.692], [3.685, 3.5, 24.7], [1.62, 6.738, 18.913], [2.002, 0.316, 20.593], [0.184, 7.311, 23.176], [3.643, 4.172, 17.295], [9.001, 5.662, 20.558], [5.502, 9.224, 19.166], [0.185, 8.747, 24.702], [7.184, 5.941, 24.642], [9.144, 4.299, 18.95], [1.934, 4.649, 24.274], [7.184, 2.063, 23.176], [5.924, 10.241, 16.271], [0.992, 4.515, 16.21], [0.185, 2.062, 23.175], [5.434, 3.182, 22.88], [0.177, 4.42, 20.936], [6.826, 4.956, 17.544], [0.73, 1.239, 16.13], [5.437, 0.656, 22.694], [8.935, 4.648, 24.274], [0.182, 0.688, 24.646], [5.428, 3.716, 19.386], [5.366, 1.355, 16.515], [8.823, 9.303, 15.799], [5.786, 4.845, 13.684], [1.884, 6.833, 16.12], [4.446, 6.056, 14.006], [3.898, 6.782, 17.824], [3.493, 4.418, 20.665], [2.208, 2.53, 14.706], [2.216, 9.383, 18.966], [1.729, 1.64, 12.602], [1.8, 1.583, 18.98], [2.345, 5.515, 17.409], [9.566, 6.742, 15.414], [7.279, 8.307, 19.534], [5.038, 2.409, 14.7], [6.829, 2.27, 17.272], [0.188, 9.797, 20.574], [8.705, 9.522, 19.007], [3.415, 1.292, 16.598], [2.494, 9.332, 15.56], [9.031, 1.774, 19.029], [9.709, 1.902, 13.019], [0.584, 5.962, 14.996], [0.204, 9.299, 14.279], [5.883, 6.446, 17.332], [7.423, 7.181, 21.085]]}, "run_times": ["melt and quench of 2 cells with the learned potential PET-MAD, 64 runs (170 atoms): 3,037 to 6,193 s each on 4 vCPUs (AMD EPYC, Intel Xeon).", "r²SCAN relaxation, 128 runs (170 atoms): 350 to 2,711 s each on 16 vCPUs (AMD EPYC, Intel Xeon).", "HSE06 single point, 4 runs (170 atoms): 1,071 to 3,193 s each on 16 vCPUs (AMD EPYC, Intel Xeon)."]}